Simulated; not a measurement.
{"formula": "GaAl2Sb3", "space_group": "Cc", "property": "point defect", "of": {"defect": "Mg on Ga's site"}, "method": {"name": "DD-RSH-CAM supercell at one k-point, with the atoms held where r²SCAN+rVV10 left them after a search in PBEsol, and corrected for its size", "program": "VASP 6.6.1, with our DFT code for the band gap and the permittivities, and pydefect 0.10.1 for the correction", "known_error": "Four deep acceptors' levels were 0.4 to 1.2 eV deeper than measured."}, "notes": ["Charges from +1 to −1 were calculated, in a supercell of 48 atoms whose images lie 11.5 Å apart. There, at one mean-value k-point, away from Γ, VASP relaxed six defect structures with PBEsol, and then, with r²SCAN+rVV10, the best at each charge that the defect held. A relaxation stops, often at its first step in the second functional, once it is predicted to gain under 4 meV more in the first or 8 meV in the second, and that gain is counted. One that runs out of steps may have up to 50 meV left. The size correction (after Kumagai and Oba) uses a static permittivity of 12.7 to 12.8 by axis.", "Only the nearest neighbours are listed, so longer bonds may be left out.", "A shallow level's depth isn't the hybrid's own, since the model takes its mass and permittivity from the study in r²SCAN.", "The remaining notes are on the crystal's structure and ground state.", "The gap in r²SCAN+rVV10 is typically 20 to 30% too narrow, by our tests.", "With spin–orbit coupling a gap in r²SCAN+rVV10 is usually too narrow, so it needn't be nearer the real one than the gap without."], "caution": "Some of these results are doubtful; see the notes after them.", "values": {"host_band_gap_eV": 1.64, "stable_charges": [0, -1], "transition_levels": [{"charges": "0/-1", "above_valence_band_eV": 0.03, "below_conduction_band_eV": 1.61, "kind": "shallow acceptor"}]}, "structure": {"cell": {"a": 7.518, "b": 13.024, "c": 7.519, "beta": 109.38}, "sites": [["Ga", "4a", 0, 0.0828, 0], ["Al", "4a", -0.0003, 0.2496, 0.5], ["Al", "4a", 0.0005, 0.4165, 1.0003], ["Sb", "4a", 0.1244, 0.0826, 0.3736], ["Sb", "4a", 0.1244, 0.2489, 0.8752], ["Sb", "4a", 0.1266, 0.4166, 0.3756]], "relaxed_in": "r²SCAN+rVV10", "starting_structure": "a calculated one from the Alexandria database"}, "ground_state": {"method": "r²SCAN+rVV10", "program": "our DFT code", "energy_above_hull_meV_per_atom": 3, "magnetic_order": "none"}, "notes_on_the_results": {"notes": ["VASP then ran DD-RSH-CAM on two of the defect's structures and on the perfect cell, with the atoms held. Those are the states that were stable in r²SCAN or might become so, and the hybrid hasn't tested any other charge. The valence-band top is the perfect cell's highest level, moved by r²SCAN's step from its k-point to the true top, and the gap of 1.6 eV is DD-RSH-CAM's by our DFT code. These values leave out spin–orbit coupling, which narrows the ground state's gap by 0.21 eV. DD-RSH-CAM's share of exact exchange falls from 100% at short range to 9% at long range, which is the inverse of the crystal's electronic permittivity, and is half way between at 0.4 Å.", "As the Fermi level rises through the gap, the defect's charge goes from 0 to −1. (0/−1) is shallow: no deeper state of its hole was found, and a hydrogen-like model with a calculated band mass of 0.34 free-electron masses binds it by roughly 0.029 eV. No positive state was found to be stable in the gap.", "Counting from the valence-band top, the study from r²SCAN+rVV10's energies, in HSE06's gap of 1.6 eV, has (0/−1) shallow, about 0.029 eV from the valence-band top by a hydrogen-like model.", "At a charge of −1, it has 4 Sb at 2.73 Å, where Ga had 4 Sb at 2.65 Å.", "In DD-RSH-CAM some of the charge is in a band at a charge of 0, so that state is left out.", "These further numbers aren't settled. A state at a charge of 0 isn't counted, since some of the charge is in a band. If it is counted, then by DD-RSH-CAM's own states, at 0 and −1, (0/−1) lies 0.22 eV above the valence-band top. The energy of so spread a hole depends on the cell. At its one k-point, the perfect crystal's highest filled level lies 0.12 eV below the valence-band top, and the hole gains up to 0.15 eV by exchange with itself."]}, "run_times": {"this_property": ["Our DFT code, r²SCAN DFPT permittivity and Born charges with their ground state (12 atoms, 4×4×4 k-mesh, 6×6×6 k-mesh for the density and further k-points of its own for the field's response): 4.2 min on 16 vCPUs (AMD EPYC).", "Our DFT code, RPA@r²SCAN dielectric matrix at one q-point with its ground state (12 atoms, 1 k-point, 1,449 empty bands, 150 eV screening cutoff): 29 s on 16 vCPUs (AMD EPYC).", "Our DFT code, DD-RSH-CAM single point (12 atoms, 36 k-points): 2.4 min on 16 vCPUs (AMD EPYC).", "Our DFT code, DD-RSH-CAM's screened stand-in single point with band energies (12 atoms, 36 k-points, bands at 3 k-points): 3.2 min on 16 vCPUs (AMD EPYC).", "Our DFT code, r²SCAN single point, 2 runs (12 atoms): 10 s (3×3×3 k-mesh) and 43 s (5×5×5 k-mesh) on 4 vCPUs.", "Our DFT code, r²SCAN single point with band energies (12 atoms, 3×3×3 k-mesh, bands at 76 k-points): 12 s on 16 vCPUs (Intel Xeon).", "Our DFT code, r²SCAN single point with band energies, 4 runs (12 atoms): from 11 s (3×3×3 k-mesh, bands at 9 k-points) to 20 s (4×4×4 k-mesh, bands at 4 k-points) on 4 vCPUs (AMD EPYC), summing to 67 s.", "Our DFT code, HSE06 single point with band energies (12 atoms, 36 k-points, bands at 2 k-points): 2.2 min on 16 vCPUs (AMD EPYC).", "Our DFT code, r²SCAN DFPT Γ-point phonons, permittivity and Born charges with their ground state (12 atoms, 4×4×4 k-mesh, 6×6×6 k-mesh for the density and further k-points of its own for the field's response): 4.3 min on 16 vCPUs (AMD EPYC).", "pydefect, finite-size charge corrections, 6 runs: 2 s each on 4 vCPUs (Intel Xeon), summing to 12 s.", "Its runs, timed or not, include those on the perfect crystal, and the semilocal search for the defect's structures."]}}